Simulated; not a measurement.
{"formula": "GaV3O9", "space_group": "C2/c", "property": "Bader charges", "method": {"name": "r²SCAN, with Bader's analysis of the density", "program": "our DFT code", "known_error": "In our tests on over 100 crystals, our DFT code's and VASP's mean charges of an element differed by 0.01 e in the median, and by about 0.3 e at most, in perchlorates, where our DFT code's match a calculation with all the electrons."}, "notes": ["Sites are numbered by element in the order of the structure's list, and are given only where an element's atoms differ by 0.05 e or more.", "A Bader charge is not an oxidation state: in a salt it's usually smaller, and in an alloy it also counts how the atoms share the space.", "Our own script averages the atoms' charges, and gives any maximum of the density on a bond between two like atoms of a non-metal or metalloid to those atoms.", "The remaining notes are on the crystal's structure and ground state.", "In our tests on thirteen oxides of pentavalent V, the gap in r²SCAN was from 13% narrower than the measured one to 30% wider, and more often wider."], "structure": {"cell": {"a": 13.937, "b": 6.938, "c": 9.948, "beta": 125.86}, "sites": [["Ga", "4c", 0.25, 0.25, 0], ["V", "4e", 0, 0.4815, 0.25], ["V", "8f", 0.1228, 0.1033, 0.1814], ["O", "4a", 0, 0, 0], ["O", "8f", 0.0732, 0.3318, 0.1949], ["O", "8f", 0.1007, 0.3823, 0.9082], ["O", "8f", 0.1645, 0.0321, 0.8443], ["O", "8f", 0.2334, 0.1286, 0.1637]], "relaxed_in": "r²SCAN", "starting_structure": "a calculated one from the Alexandria database"}, "values": {"mean_charges_e": {"Ga": 2.11, "V": 2.31, "O": -1.01}, "charges_of_unlike_sites_e": {"O1": -1.04, "O2": -1.03, "O3": -1.0, "O4": -0.99, "O5": -0.99}, "mean_basin_volumes_Å3": {"Ga": 6.9, "V": 7.7, "O": 17.2}}, "ground_state": {"method": "r²SCAN", "program": "our DFT code", "energy_above_hull_meV_per_atom": 4, "magnetic_order": "none"}, "notes_on_the_results": {"notes": ["The basins leave out 5% of the cell, where the density is under 0.001 electrons per bohr³."]}, "run_times": {"this_property": ["Our DFT code, r²SCAN single point with Bader charges (26 atoms, 108 k-points): 18 s on 16 vCPUs (AMD EPYC)."]}}